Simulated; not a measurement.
{"formula": "Mg2MnVN4", "space_group": "Pmn2_1", "property": "orbital make-up of the electronic states", "method": {"name": "r²SCAN, with Löwdin's projections of the states", "program": "our DFT code", "known_error": "In our tests on 61 crystals, our DFT code and VASP agreed within 0.05 eV on a centre and 1 point on a share nine times in ten, but another choice of orbitals often changes a share by 10 to 60% of itself, and typically moves a centre by 0.1 eV, or by 0.3 for an early metal's d and 0.7 for a metal's p."}, "notes": ["Our DFT code projects the states on free atoms' orbitals, made orthogonal by Löwdin's method, and our own script averages over energy, so counts and shares are approximate.", "A shell's centre is the mean energy of the middle 80% of its filled states, over all its element's atoms, and its marks are the means around their 10% and 90% points. Its count includes its share of the bonds, so a formally empty shell has one too.", "What a shell has below the lowest energy that is counted, as in the 2s bands of N, O and F, is left out, so its count can be short.", "Energies are from the Fermi level, and states are counted down to −12 eV. A shell may have gaps between its marks, so its centre is a mean and needn't be a level. Weight in a distant band can pull a mark far out, and the centre too.", "Densities of states are of both spins, and are converged to about 5%, except beside narrow peaks and in dips. Those at the Fermi level are averaged over about 0.1 eV, so beside a steep edge they take in its tail.", "The rest of the states lies in shells that aren't named, such as most elements' outer s, or in no orbital, as between the atoms. Most metals' empty p shells aren't projected on, so their neighbours' counts and shares take in part of that weight.", "The remaining notes are on the crystal's structure and ground state.", "r²SCAN can give a metal moments that are too large, or that the real one lacks, and can choose the wrong order."], "caution": "The crystal's structure or ground state is in some doubt; see the notes after the results.", "structure": {"cell": {"a": 6.622, "b": 5.721, "c": 4.964}, "sites": [["Mg", "4b", 0.2498, 0.1718, 0], ["Mn", "2a", 0, 0.6681, 0.006], ["V", "2a", 0, 0.3384, 0.5152], ["N", "2a", 0, 0.3523, 0.8737], ["N", "2a", 0, 0.6398, 0.3911], ["N", "4b", 0.2353, 0.1875, 0.427]], "relaxed_in": "r²SCAN", "starting_structure": "a calculated one from the Alexandria database"}, "values": {"filled_shells": {"Mn 3d": {"electrons_per_atom": 5.1, "centre_eV": -3.22, "lower_mark_eV": -5.2, "upper_mark_eV": -0.7}, "V 3d": {"electrons_per_atom": 3.2, "centre_eV": -3.86, "lower_mark_eV": -5.4, "upper_mark_eV": -1.2}, "N 2p": {"electrons_per_atom": 4.5, "centre_eV": -3.56, "lower_mark_eV": -5.3, "upper_mark_eV": -1.6}}, "states_at_the_fermi_level_per_eV_per_atom": 0.17, "mean_states_per_eV_per_atom_in_ranges_from_the_fermi_level": {"−1.5 to 0 eV": 0.25, "−0.3 to 0 eV": 0.18, "0 to 0.3 eV": 0.15, "0 to 1.5 eV": 0.13}, "shares_at_the_fermi_level_percent": {"Mn 3d": 39, "N 2p": 38, "V 3d": 15, "the rest": 8}, "states_at_the_fermi_level_per_eV_per_atom_of_its_element": {"Mn 3d": 0.53, "V 3d": 0.2, "N 2p": 0.13}}, "ground_state": {"method": "r²SCAN", "program": "our DFT code", "energy_above_hull_meV_per_atom": 93, "magnetic_order": "antiferromagnetic", "kind_of_order_is_decided_in_this_method": false}, "notes_on_the_results": {"notes": ["Within 1.5 eV of the Fermi level the density of states, per eV and atom and averaged over about 0.1 eV, is highest (0.53) at −0.65 eV. It stays above half of that from −0.83 to −0.48 eV. Within 1.5 eV of the Fermi level it is lowest (0.021) at +1.10 eV.", "The remaining notes are on the crystal's structure and ground state.", "The magnetic order is undecided, since the lowest states are too close to rank with confidence.", "Without a U, r²SCAN may turn an insulating nitride with moments into a metal: in our tests HSE06 opened a gap of over 0.3 eV in 12 of 40 such metals."]}, "run_times": {"this_property": ["Our DFT code, r²SCAN single point with density of states (32 atoms, 126 k-points, 780-point k-mesh for the density of states, spin-polarised): 3.1 min on 16 vCPUs (AMD EPYC)."]}}